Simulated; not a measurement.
{"formula": "Rb5SbO4Br2", "space_group": "Amm2", "property": "band gap", "method": {"name": "HSE06, without phonons or spin–orbit coupling, but for the values that name the coupling", "program": "dft", "known_error": "In our tests on 31 oxides and halides of Zn, Cd, Ga, In, Ge, Sn or Sb, HSE06's gap was nearly always narrower than the measured one, by 0.55 eV on average."}, "notes": ["The change that spin–orbit coupling makes to the gap is from HSE06 made self-consistent with it.", "Coordinates of k are in the reciprocal axes of the conventional cell."], "values": {"band_gap_eV": 3.86, "gap_type": "indirect", "valence_top_at": "zone-boundary point k = (0, 1, 0)", "conduction_bottom_at": "Γ", "least_direct_gap_eV": 3.96, "least_direct_gap_at": "Γ", "band_gap_with_spin_orbit_eV": 3.83, "least_direct_gap_with_spin_orbit_eV": 3.89}, "structure": {"cell": {"a": 8.904, "b": 10.607, "c": 6.793}, "sites": [["Rb", "2a", 0, 0, 0], ["Rb", "8f", 0.301, 0.1785, 0.3423], ["Sb", "2b", 0.5, 0, 0.8542], ["O", "4c", 0.3302, 0, 0.0224], ["O", "4e", 0.5, 0.1429, 0.6864], ["Br", "4d", 0, 0.1823, 0.6128]], "relaxed_in": "r²SCAN+rVV10", "starting_structure": "a calculated one from the Alexandria database"}, "ground_state": {"method": "r²SCAN+rVV10", "program": "dft", "energy_above_hull_meV_per_atom": 67, "band_gap_eV": 3.04, "band_gap_with_spin_orbit_eV": 3.02, "magnetic_order": "none"}, "run_times": {"this_property": ["HSE06 single point with band energies (12 atoms, 3×3×3 k-mesh, bands at 5 k-points): 7 s on 16 vCPUs (AMD EPYC).", "HSE06 single point (12 atoms, 16 k-points): 15 s on 16 vCPUs (Intel Xeon).", "HSE06+SOC single point (12 atoms, 16 k-points): 54 s on 16 vCPUs (Intel Xeon).", "Together these used 20 vCPU-minutes."]}}